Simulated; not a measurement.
{"material": "amorphous SiO₂/largely crystalline HfO₂ with an oxide layer of Sc, at 10.9×10¹⁴ cations/cm²", "family": "thinner and thicker dipole layers between amorphous silica and largely crystalline hafnia", "design": {"dopant": "Sc", "codopant": null, "share": 50, "cations": 12}, "added_cations_1e14_per_cm2": {"Sc": 10.88}, "method": "Learned potentials made this structure. NEP89 quenched the two films, and PET-MAD relaxed them, and then, with every mass set to 25 u, melted the middle of the stack at 5000 K, held it at 3200 K for 4.5 ps, cooled it to 1400 K in 9 ps and then to 100 K, and relaxed it. r²SCAN at 500 eV (PAW, Γ point, dipole correction) then relaxed it for up to 12 steps, towards 0.12 eV/Å. Atoms tagged 0 stayed where the potentials put them, and those tagged 2 moved as one body. The undoped stacks' and crystalline oxides' values were calculated beforehand in the DFT code, with the same PAW files. A threshold shift is the vacuum step of a blank, which is the same stack with a layer of HfO₂, less this stack's. The blank's layer has as many cations as this one. What HSE06 adds to the blank is taken from a blank with eight. No cell was tested for whether bonds still join the silica to the hafnia.", "check_against_measurements": "At this dose the method failed its check. With La, Al and Y, mean shifts from the blank were 0.37 V off, where predicting no shift gives 0.29, though the three came out in the measured order. From the stack with no layer, which wasn't the check's zero, they were 0.20 V off. The measured values were interpolated or scaled from other doses, and the other elements and quantities are unchecked at this one. Measured with Sc alone, in other stacks: −0.05 V for a whole film of its oxide, with fixed charge taken out (Adachi et al., ECS Transactions 11(4), 157, 2007).", "limits": "There is no silicon channel, gate metal or fixed charge, and the layer was put at the interface by hand. The potentials have no explicit long-range electrostatics. PET-MAD's energies favour large dipoles more than r²SCAN's do, so it probably exaggerates differences between layers. The slab's free faces can set its gap. The melt's height is fixed by an assumed volume for each oxide, which the added thickness mostly repeats.", "note": "This is one small glass. Its step scatters from glass to glass by 0.6 to 1.2 V, depending on the layer, so only the mean of many is a prediction. A state's shares are as the DFT code divides it among the atoms, and another division would give other shares.", "zero_of_the_shifts": "The blank only adds HfO₂ to HfO₂, which should shift nothing, yet its vacuum step lies 0.41 ± 0.05 V from that of the stack with no layer, for an unknown cause. So the zero of these shifts is unsure by about that much, and those from the blank were mostly more negative than the measured ones. This layer's mean shift is negative from the blank and positive from the stack with no layer, so the calculation doesn't show which way it moves a threshold.", "threshold_shift_of_all_cells_V": {"mean": -0.152, "standard_error": 0.078, "cells": 127, "mean_from_the_stack_with_no_layer": 0.263}, "r2SCAN": {"vacuum_step_hafnia_less_silica_eV": -2.159, "slab_gap_eV": 4.108, "highest_filled_state_shares": {"Si": 0.01, "O": 0.94, "Hf": 0.01, "Sc": 0.04}, "lowest_empty_state_shares": {"Si": 0.0, "O": 0.39, "Hf": 0.59, "Sc": 0.02}, "threshold_shift_V": 0.435, "largest_force_left_eV_per_angstrom": 0.115, "dopants": {"Sc": {"effective_coordination_number": 4.47, "oxygen_bond_angstrom": 2.053, "share_of_its_oxygens_on_Si": 0.41, "share_of_its_oxygens_on_Hf": 0.51}}, "Si_O_Si_bridges": 41, "oxygens_on_one_Si": 14, "O_O_bonds": 0}, "structure_from_the_learned_potentials": {"cell_angstrom": [10.5, 10.5, 30.0], "elements": "Si Si O O Si O O Si O Si Si Si O O O O Si Si O O O O Si O O O O O Si O Si O O O O O Si O Si O Si O O O O O O O O O Si O Si Si Si Si O Si O O O O O Si Si O O O O O O Si O O O O O O Hf O O O O O Hf O O Hf O Hf O O Hf O O O Hf Hf O Hf Hf O O Hf O O O O Hf Hf O Hf Hf Hf O O O O Hf O O O O O O O Hf O Hf Hf O O Hf O O O O Hf Hf Hf O Hf O O Sc O O O Sc O O Sc Sc Sc Sc O O Sc O Sc O Sc O Sc O O O O Sc O O Sc O O", "tags": "100111101110010111010010101001011010100111000111111010001110000100111010112212212112222221111121121222211212222121211112221111112122212121211122111111111111111111111111111111", "positions_angstrom": [[5.412, 7.201, 13.11], [10.06, 7.42, 6.485], [2.42, 7.739, 7.624], [1.398, 8.202, 11.82], [0.259, 0.153, 14.051], [0.878, 3.442, 9.727], [7.112, 3.62, 10.767], [6.4, 3.985, 7.032], [5.369, 10.013, 10.633], [2.779, 4.194, 15.767], [7.895, 2.437, 11.59], [7.18, 6.887, 6.179], [9.618, 8.591, 7.537], [3.338, 2.702, 15.81], [2.889, 2.609, 8.548], [0.402, 9.66, 10.021], [10.32, 3.823, 10.851], [7.744, 4.746, 9.766], [6.654, 5.325, 6.089], [0.49, 4.426, 12.194], [2.307, 5.9, 5.828], [6.117, 7.909, 5.448], [1.321, 5.427, 13.16], [0.992, 3.598, 7.022], [4.27, 4.385, 10.121], [8.722, 7.001, 5.62], [9.194, 8.042, 11.133], [6.251, 1.048, 8.596], [8.091, 9.01, 7.902], [2.263, 4.622, 14.245], [3.432, 8.661, 8.474], [2.138, 0.833, 10.841], [10.11, 9.84, 12.762], [0.709, 1.144, 8.469], [9.333, 4.844, 10.078], [4.889, 4.062, 7.601], [7.916, 7.082, 11.518], [2.571, 5.163, 8.302], [4.986, 8.916, 6.074], [3.697, 0.185, 12.92], [1.563, 0.175, 9.477], [9.722, 1.058, 15.006], [0.806, 8.001, 5.581], [0.138, 6.085, 7.246], [6.625, 2.439, 6.451], [3.248, 2.718, 12.331], [7.342, 1.003, 11.085], [6.572, 7.882, 12.115], [1.357, 1.165, 13.425], [7.284, 6.231, 10.267], [2.813, 7.534, 11.45], [2.778, 10.134, 8.467], [10.498, 8.959, 11.422], [1.266, 2.675, 8.357], [3.678, 4.028, 8.668], [6.469, 0.862, 6.971], [2.525, 5.959, 12.017], [2.633, 1.232, 12.361], [4.312, 10.38, 16.107], [7.447, 4.266, 8.231], [7.717, 10.283, 6.915], [4.834, 8.659, 7.68], [3.55, 8.438, 5.387], [6.625, 0.134, 9.894], [1.484, 5.181, 7.076], [7.299, 7.582, 7.665], [9.48, 2.497, 11.233], [7.722, 9.524, 9.385], [7.708, 2.652, 13.149], [5.354, 0.035, 6.046], [3.302, 7.917, 9.957], [2.321, 7.546, 6.009], [2.446, 5.93, 18.886], [9.131, 3.588, 16.422], [3.722, 4.274, 24.562], [6.168, 7.769, 24.61], [7.888, 0.645, 20.886], [6.487, 6.017, 22.798], [7.604, 0.769, 23.078], [0.032, 2.526, 18.689], [3.767, 6.014, 22.601], [1.121, 0.772, 17.074], [5.019, 4.277, 20.468], [9.021, 9.516, 22.601], [7.605, 4.268, 23.084], [8.975, 7.769, 24.558], [3.721, 0.77, 24.553], [2.356, 7.766, 23.079], [6.163, 0.764, 24.602], [1.31, 4.148, 19.162], [8.333, 8.886, 15.412], [10.405, 4.163, 20.689], [9.321, 9.389, 20.406], [8.108, 9.444, 18.76], [8.969, 0.771, 24.554], [7.861, 7.78, 20.91], [0.844, 7.383, 18.39], [10.269, 6.016, 24.187], [10.416, 7.549, 20.319], [2.356, 4.268, 23.084], [5.021, 9.514, 24.181], [6.486, 2.519, 22.795], [1.241, 9.517, 22.8], [8.676, 5.369, 17.096], [2.558, 0.789, 20.953], [6.166, 4.264, 24.613], [5.502, 8.083, 14.431], [9.015, 2.522, 22.601], [5.018, 6.015, 24.189], [2.353, 0.769, 23.082], [3.766, 2.525, 22.603], [9.212, 5.872, 20.511], [7.608, 7.766, 23.083], [3.992, 2.52, 20.422], [1.237, 6.016, 22.792], [10.369, 0.684, 20.536], [6.692, 4.758, 17.296], [7.885, 6.046, 18.97], [9.209, 2.444, 20.47], [8.973, 4.274, 24.559], [3.769, 9.514, 22.597], [1.236, 2.517, 22.792], [10.325, 5.534, 18.597], [2.443, 7.904, 17.155], [2.519, 4.266, 20.921], [7.852, 4.249, 20.936], [1.339, 0.792, 19.114], [5.073, 6.629, 19.244], [10.268, 9.516, 24.188], [3.719, 5.94, 20.527], [0.918, 7.764, 24.609], [0.912, 0.769, 24.611], [5.018, 2.517, 24.188], [5.266, 2.345, 18.619], [0.916, 4.265, 24.609], [7.811, 2.451, 19.061], [3.725, 7.768, 24.552], [3.86, 9.706, 20.472], [10.267, 2.517, 24.186], [6.758, 7.823, 18.98], [5.134, 0.904, 20.683], [6.627, 0.73, 19.159], [6.492, 9.515, 22.79], [9.015, 6.019, 22.601], [9.725, 9.45, 16.602], [6.53, 0.208, 14.148], [7.908, 5.937, 15.38], [0.795, 9.545, 15.15], [4.068, 4.382, 11.998], [4.012, 5.26, 16.154], [2.97, 7.84, 20.898], [6.266, 9.43, 15.754], [6.561, 4.067, 19.184], [7.629, 1.706, 14.804], [4.128, 6.852, 17.401], [5.321, 5.594, 13.293], [4.088, 7.894, 12.391], [0.229, 2.513, 16.527], [1.499, 4.168, 16.823], [4.941, 1.77, 16.572], [5.6, 9.328, 19.555], [2.524, 9.859, 16.54], [6.115, 2.931, 15.382], [5.408, 9.929, 12.617], [6.702, 0.585, 17.065], [0.451, 6.494, 13.935], [8.398, 6.282, 12.803], [2.946, 10.077, 18.708], [9.124, 7.17, 14.394], [5.908, 7.841, 17.15], [0.253, 9.381, 18.647], [6.092, 4.864, 15.376], [9.954, 7.379, 16.909], [2.559, 2.518, 18.997]]}, "structure_after_r2SCAN": {"cell_angstrom": [10.5, 10.5, 30.0], "elements": "Si Si O O Si O O Si O Si Si Si O O O O Si Si O O O O Si O O O O O Si O Si O O O O O Si O Si O Si O O O O O O O O O Si O Si Si Si Si O Si O O O O O Si Si O O O O O O Si O O O O O O Hf O O O O O Hf O O Hf O Hf O O Hf O O O Hf Hf O Hf Hf O O Hf O O O O Hf Hf O Hf Hf Hf O O O O Hf O O O O O O O Hf O Hf Hf O O Hf O O O O Hf Hf Hf O Hf O O Sc O O O Sc O O Sc Sc Sc Sc O O Sc O Sc O Sc O Sc O O O O Sc O O Sc O O", "tags": "100111101110010111010010101001011010100111000111111010001110000100111010112212212112222221111121121222211212222121211112221111112122212121211122111111111111111111111111111111", "positions_angstrom": [[5.385, 6.965, 12.944], [10.06, 7.42, 6.485], [2.42, 7.739, 7.624], [1.311, 7.937, 11.641], [0.3, -0.177, 13.843], [0.875, 3.442, 9.713], [7.071, 3.513, 10.77], [6.4, 3.985, 7.032], [5.279, 9.884, 10.491], [2.992, 3.84, 15.39], [7.868, 2.311, 11.553], [7.18, 6.887, 6.179], [9.618, 8.591, 7.537], [3.411, 2.307, 15.391], [2.889, 2.609, 8.548], [0.426, 9.516, 9.836], [10.256, 3.658, 10.808], [7.698, 4.653, 9.78], [6.654, 5.325, 6.089], [0.445, 4.104, 12.203], [2.307, 5.9, 5.828], [6.117, 7.909, 5.448], [1.394, 5.154, 12.974], [0.992, 3.598, 7.022], [4.28, 4.329, 10.119], [8.722, 7.001, 5.62], [9.138, 7.947, 10.854], [6.251, 1.048, 8.596], [8.091, 9.01, 7.902], [2.537, 4.349, 13.868], [3.432, 8.661, 8.474], [2.042, 0.7, 10.846], [10.122, 9.7, 12.498], [0.709, 1.144, 8.469], [9.28, 4.753, 10.135], [4.889, 4.062, 7.601], [7.907, 7.012, 11.378], [2.571, 5.163, 8.302], [4.986, 8.916, 6.074], [3.549, -0.247, 12.886], [1.535, 0.123, 9.426], [9.764, 0.581, 14.897], [0.806, 8.001, 5.581], [0.138, 6.085, 7.246], [6.625, 2.439, 6.451], [3.474, 2.343, 12.273], [7.17, 0.913, 11.13], [6.548, 7.754, 12.031], [1.36, 0.994, 13.419], [7.197, 6.134, 10.202], [2.748, 7.294, 11.29], [2.778, 10.134, 8.467], [10.48, 8.778, 11.188], [1.266, 2.675, 8.357], [3.678, 4.028, 8.668], [6.469, 0.862, 6.971], [2.442, 5.696, 11.747], [2.656, 0.967, 12.338], [4.494, 10.03, 15.833], [7.447, 4.266, 8.231], [7.717, 10.283, 6.915], [4.834, 8.659, 7.68], [3.55, 8.438, 5.387], [6.559, 0.084, 9.859], [1.484, 5.181, 7.076], [7.299, 7.582, 7.665], [9.41, 2.299, 11.018], [7.71, 9.531, 9.377], [7.891, 2.544, 13.121], [5.354, 0.035, 6.046], [3.307, 7.844, 9.893], [2.321, 7.546, 6.009], [2.699, 5.538, 18.414], [9.351, 3.103, 15.973], [4.017, 3.844, 24.076], [6.462, 7.339, 24.124], [8.168, 0.208, 20.408], [6.782, 5.587, 22.312], [7.899, 0.339, 22.592], [0.302, 2.107, 18.217], [4.061, 5.584, 22.116], [1.448, 0.4, 16.612], [5.275, 3.874, 20.039], [9.316, 9.086, 22.115], [7.9, 3.838, 22.598], [9.27, 7.339, 24.073], [4.016, 0.34, 24.067], [2.651, 7.336, 22.594], [6.458, 0.334, 24.117], [1.572, 3.736, 18.671], [8.411, 8.556, 15.118], [10.684, 3.749, 20.215], [9.595, 8.982, 19.928], [8.381, 9.048, 18.247], [9.264, 0.341, 24.068], [8.141, 7.381, 20.432], [1.057, 6.982, 17.874], [10.564, 5.586, 23.701], [10.677, 7.142, 19.828], [2.651, 3.838, 22.598], [5.316, 9.084, 23.696], [6.781, 2.089, 22.31], [1.536, 9.087, 22.314], [8.911, 4.878, 16.673], [2.837, 0.374, 20.468], [6.461, 3.834, 24.128], [5.373, 7.795, 14.292], [9.31, 2.092, 22.116], [5.313, 5.585, 23.704], [2.648, 0.339, 22.596], [4.06, 2.095, 22.117], [9.494, 5.457, 20.034], [7.902, 7.336, 22.597], [4.249, 2.113, 19.952], [1.532, 5.586, 22.307], [10.649, 0.267, 20.064], [6.954, 4.3, 16.881], [8.129, 5.61, 18.536], [9.503, 2.03, 19.984], [9.268, 3.844, 24.074], [4.064, 9.084, 22.111], [1.531, 2.087, 22.306], [10.57, 5.12, 18.133], [2.636, 7.479, 16.641], [2.783, 3.83, 20.433], [8.141, 3.828, 20.472], [1.63, 0.368, 18.64], [5.338, 6.226, 18.804], [10.563, 9.086, 23.703], [3.966, 5.522, 20.043], [1.212, 7.334, 24.124], [1.207, 0.339, 24.125], [5.313, 2.087, 23.702], [5.522, 1.967, 18.227], [1.211, 3.835, 24.124], [8.077, 2.041, 18.614], [4.02, 7.338, 24.066], [4.129, 9.273, 19.986], [10.562, 2.087, 23.7], [7.02, 7.39, 18.529], [5.393, 0.482, 20.225], [6.878, 0.338, 18.727], [6.787, 9.085, 22.304], [9.31, 5.589, 22.115], [9.748, 9.156, 16.352], [6.618, -0.085, 13.878], [8.133, 5.537, 15.028], [0.845, 9.111, 14.794], [4.055, 4.132, 11.976], [4.259, 4.83, 15.806], [3.237, 7.415, 20.441], [6.397, 9.103, 15.451], [6.821, 3.67, 18.774], [7.736, 1.367, 14.678], [4.353, 6.498, 16.949], [5.425, 5.351, 13.086], [4.026, 7.557, 12.251], [0.511, 2.096, 16.031], [1.69, 3.856, 16.401], [5.005, 1.426, 16.242], [5.879, 8.919, 19.088], [2.682, 9.415, 15.989], [6.144, 2.557, 15.072], [5.367, 9.72, 12.456], [6.948, 0.293, 16.629], [0.648, 6.183, 13.885], [8.528, 6.225, 12.598], [3.165, 9.573, 18.263], [9.324, 6.924, 14.234], [6.164, 7.425, 16.745], [0.498, 8.992, 18.177], [6.335, 4.467, 14.966], [10.082, 7.02, 16.51], [2.841, 2.106, 18.492]]}, "run_times": ["melt and quench of 2 cells with the learned potential PET-MAD, 64 runs (174 atoms): 2,165 to 7,647 s each on 4 vCPUs (AMD EPYC, Intel Xeon).", "r²SCAN relaxation, 128 runs (174 atoms): 92 to 1,336 s each on 16 vCPUs (AMD EPYC, Intel Xeon).", "HSE06 single point, 4 runs (174 atoms): 486 to 856 s each on 16 vCPUs (AMD EPYC, Intel Xeon)."]}